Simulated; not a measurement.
{"formula": "Y2PdPtGa4", "space_group": "Amm2", "property": "plasma frequency and Fermi velocity", "method": {"name": "r²SCAN", "program": "The DFT code and BoltzTraP2 26.3.1", "known_error": "In our tests on 28 metals, its plasma frequencies missed the measured ones by 13% in the median and were mostly too high, most of all in the magnets Fe and FeSn, at 1.7 and 2.6 times the measured."}, "notes": ["BoltzTraP2 interpolated the bands from 630 irreducible k-points. The sums over the Fermi surface are at 300 K, without spin–orbit coupling. The plasma frequency is Drude's, unscreened. All electrons are taken to have one mean free path λ, which isn't calculated. Correlations that make electrons heavier are left out."], "structure": {"cell": {"a": 6.597, "b": 4.384, "c": 10.131}, "sites": [["Y", "2a", 0, 0, 0], ["Y", "2b", 0.5, 0, 0.174], ["Pd", "2a", 0, 0, 0.2888], ["Pt", "2b", 0.5, 0, 0.8847], ["Ga", "4c", 0.195, 0, 0.7154], ["Ga", "4c", 0.3033, 0, 0.4573]], "relaxed_in": "r²SCAN", "starting_structure": "a calculated one from the Open Quantum Materials Database"}, "values": {"plasma_frequency_eV": 4.29, "rms_fermi_velocity_1e5_m_per_s": 6.0, "resistivity_times_mean_free_path_1e-16_ohm_m2": 16.8, "lowest_plasma_frequency_eV": 3.84, "highest_plasma_frequency_eV": 4.82, "resistivity_times_mean_free_path_along_best_axis_1e-16_ohm_m2": 13.0, "resistivity_times_mean_free_path_along_worst_axis_1e-16_ohm_m2": 20.8}, "ground_state": {"method": "r²SCAN", "program": "dft", "energy_above_hull_meV_per_atom": 2, "magnetic_order": "none"}, "notes_on_the_results": {"notes": ["The plasma frequency is 4.82 eV along b, 4.14 along c and 3.84 along a, with a root mean square of 4.29. On their own k-mesh, these sums have 0.36 states per eV and atom at the Fermi level.", "The resistivity times λ is 13.0 × 10⁻¹⁶ Ω m² along b, 18.6 along c and 20.8 along a, with a harmonic mean of 16.8."]}, "run_times": {"this_property": ["r²SCAN single point with band energies (8 atoms, 288 k-points, bands at 108 k-points): 31 s on 4 vCPUs (AMD EPYC).", "r²SCAN single point with band energies, 4 runs (8 atoms, 288 k-points): from 14 s (bands at 240 k-points) to 21 s (bands at 630 k-points) on 16 vCPUs (AMD EPYC), summing to 75 s.", "BoltzTraP2, band interpolation and Boltzmann transport, 3 runs (8 atoms, 6 bands): from 9 s (108 irreducible k-points) to 12 s (630 irreducible k-points) on 4 vCPUs (AMD EPYC), summing to 31 s.", "Together these used 24 vCPU-minutes."]}}